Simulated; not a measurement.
{"formula": "Cr3Nb6O11", "space_group": "P-3m1", "property": "plasma frequency and Fermi velocity", "method": {"name": "r²SCAN+U (U = 1 eV on Cr)", "program": "The DFT code and BoltzTraP2 26.3.1", "known_error": "In our tests on 28 metals, its plasma frequencies missed the measured ones by 13% in the median and were mostly too high, most of all in the magnets Fe and FeSn, at 1.7 and 2.6 times the measured."}, "notes": ["BoltzTraP2 interpolated the bands from 238 irreducible k-points. The sums over the Fermi surface are at 300 K, without spin–orbit coupling. The plasma frequency is Drude's, unscreened. All electrons are taken to have one mean free path λ, which isn't calculated. Correlations that make electrons heavier are left out.", "These figures depend on the U, and this method can leave a real Mott insulator metallic.", "These are the figures of the magnetic order that is given, and can change much with that order.", "The remaining notes are on the crystal's structure and ground state.", "r²SCAN+U can choose the wrong magnetic order, or give one to a crystal that really has none."], "caution": "Some of these results are doubtful; see the notes after them.", "values": {"plasma_frequency_eV": 1.1, "rms_fermi_velocity_1e5_m_per_s": 1.51, "resistivity_times_mean_free_path_1e-16_ohm_m2": 71.0, "lowest_plasma_frequency_eV": 0.74, "highest_plasma_frequency_eV": 1.24, "resistivity_times_mean_free_path_along_best_axis_1e-16_ohm_m2": 58.9, "resistivity_times_mean_free_path_along_worst_axis_1e-16_ohm_m2": 121, "spin_polarisation_of_current_percent": -19}, "structure": {"cell": {"a": 6.118, "c": 7.433}, "sites": [["Cr", "1a", 0, 0, 0], ["Cr", "2d", "1/3", "2/3", 0.0659], ["Nb", "6i", 0.1536, 0.8464, 0.6497], ["O", "2d", "1/3", "2/3", 0.8037], ["O", "3f", 0.5, 0, 0.5], ["O", "6i", 0.1486, 0.8514, 0.1654]], "relaxed_in": "r²SCAN+U (U = 1 eV on Cr)", "starting_structure": "a guess, made by putting other elements into another crystal's structure, and relaxing or resizing it with learned potentials"}, "ground_state": {"method": "r²SCAN+U", "program": "dft", "energy_above_hull_meV_per_atom": 90, "magnetic_order": "ferrimagnetic", "kind_of_order_is_decided_in_this_method": false}, "notes_on_the_results": {"notes": ["The plasma frequency is 1.24 eV in the ab plane and 0.74 along c, with a root mean square of 1.10.", "The resistivity times λ is 58.9 × 10⁻¹⁶ Ω m² in the ab plane and 121 along c, with a harmonic mean of 71.0.", "The mean plasma frequency is 0.70 eV for the majority spin and 0.85 eV for the minority spin, which add in squares. In these sums the two spins have 0.19 and 0.05 states per eV and atom, with root-mean-square velocities of 1.09 and 2.51 × 10⁵ m/s. With one relaxation time, the current's spin polarisation is 19%, in favour of the minority spin.", "In this method it has few carriers, whose number rests on a slight overlap of the bands, so these figures are only rough.", "The remaining notes are on the crystal's structure and ground state.", "The lowest calculated mixture of competing phases rests on the fitted energy of Cr, with which that metal's compounds are usually off by 0.1 eV for each of its atoms, and seldom by over 0.3. Alloys and other metal-rich compounds of Cr are left out in r²SCAN+U, and one of them might lower the mixture.", "The magnetic order is undecided, since the lowest states are too close to rank with confidence.", "The crystal comes out as a metal with its U, which suits insulators: a U favours moments, and an order of charges or orbitals that would open a gap can be missed."]}, "run_times": {"this_property": ["r²SCAN+U single point with band energies, 5 runs (20 atoms, 486 k-points, spin-polarised): from 28 s (bands at 55 k-points) to 51 s (bands at 320 k-points) on 16 vCPUs (AMD EPYC), summing to 3.5 min.", "BoltzTraP2, band interpolation and Boltzmann transport, 3 runs (20 atoms, 6 bands): from 2 s (55 irreducible k-points) to 3 s (238 irreducible k-points) on 4 vCPUs (AMD EPYC), summing to 7 s.", "Together these used 57 vCPU-minutes."]}}